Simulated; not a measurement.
{"formula": "Rb2GeBr5Cl", "space_group": "I4mm", "property": "spin–orbit splittings at the band edges", "method": {"name": "r²SCAN with spin–orbit coupling", "program": "dft", "known_error": "In our tests on 11 semiconductors with no atom heavier than tellurium, r²SCAN's split-off energies were typically 5% under the measured ones (in Carrier and Wei, arXiv:cond-mat/0403409), while its gaps are usually too narrow, and its spin splittings have had only one test against measurement (Sakano et al., arXiv:1205.3005)."}, "notes": ["The bands, and so the gap, were made self-consistent with spin–orbit coupling, with no atom moved."], "caution": "Some of these results are doubtful; see the notes after them.", "structure": {"cell": {"a": 7.309, "c": 10.26}, "sites": [["Rb", "4b", 0, 0.5, 0], ["Ge", "2a", 0, 0, 0.2483], ["Br", "2a", 0, 0, 0.4913], ["Br", "8c", 0.2407, 0.2407, 0.2493], ["Cl", "2a", 0, 0, 0.0227]], "relaxed_in": "r²SCAN+rVV10", "starting_structure": "a calculated one from the Alexandria database"}, "values": {"r²SCAN_gap_without_the_coupling_eV": 1.02, "r²SCAN_gap_with_the_coupling_eV": 0.96, "valence_top_at": "Γ", "conduction_bottom_at": "Γ", "valence_split_off_energy_eV": 0.3, "valence_spin_splitting_meV": 0, "valence_spin_splitting_coefficient_α_eV_Å": "under 0.05", "conduction_spin_splitting_meV": 0, "conduction_spin_splitting_coefficient_α_eV_Å": 0.08}, "ground_state": {"method": "r²SCAN+rVV10", "program": "dft", "energy_above_hull_meV_per_atom": 4, "magnetic_order": "none"}, "notes_on_the_results": {"notes": ["r²SCAN's gap with the coupling, 0.96 eV, is well under HSE06's with spin–orbit coupling, 1.67, which can make the spin splittings many times too large.", "Without the coupling, the valence edge at Γ has three levels within 108 meV. With it, the second pair of levels there lies 84 meV lower than the first, and the third 352 meV lower. That fits one threefold level which the crystal field has split, with a split-off energy of 298 meV, though the levels' orbitals weren't examined.", "Without the coupling, the conduction edge isn't a threefold level that lies clear of the other bands, so it gets no split-off energy.", "Spins at the valence edge: the band's two branches lie within 1 meV of each other. Near Γ they have no splitting that is linear in k, or one with a coefficient under 0.05 eV Å. The fit gives about 0.039, which is too small to be resolved here.", "Spins at the conduction edge: the band's two branches lie within 1 meV of each other. Near Γ they part by 2αk, with a linear coefficient α of 0.08 eV Å across [0 0 1] and next to nothing along it. The spins circle round the point at right angles to k, in Rashba's pattern. Their component along any one axis makes up at most 50% of their squared length, with each direction of k weighted by its splitting squared. Rashba's pattern makes up 100% of the spins' squared length, with the same weights.", "The remaining notes are on the crystal's structure and ground state.", "At its size, the gap in r²SCAN+rVV10 is typically 20 to 40% too narrow, by our tests, and can be under half the real one."]}, "run_times": {"this_property": ["r²SCAN single point, 2 runs (9 atoms): 10 s (75 k-points) and 12 s (5×5×5 k-mesh) on 4 vCPUs (Intel Xeon).", "r²SCAN single point with band energies, 2 runs (9 atoms, 75 k-points): 10 s (bands at 3 k-points) and 16 s (bands at 37 k-points) on 4 vCPUs (Intel Xeon).", "r²SCAN+SOC single point with band energies (9 atoms, 75 k-points, with a search for the band edges over many further k-points): 35 s on 16 vCPUs (Intel Xeon).", "Together these used 13 vCPU-minutes."]}}